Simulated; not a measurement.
{"fragment": "Mo(HN(CH3)2)(N(CH3)2)(NH2)", "formula": "MoC4H15N3", "face": "β-Mo₂N(001)", "about": "Part of a network of reactions for the thermal atomic layer deposition of Mo2N on itself. The slab was cut from the crystal at rev-vdW-DF2's lattice (a = 4.244, c = 7.987 Å), and is 10.3 Å thick, with its lowest 67% of atoms held and Mo and N outermost. In rev-vdW-DF2 it had the lowest surface energy of 12 endings with the film's own formula, of 8 low-index faces that aren't polar, each in its smallest cell. In rev-vdW-DF2's tests of this slab with Cl, CO and an adatom, a finer k-mesh than the energies' moved an energy of adsorption by up to 0.03 eV (1.3%), a wider cell (where the site was the same) by 0.01 eV (0.4%), and more held layers by 0.01 eV (0.6%), where the percentages are of those energies' mean size. In rev-vdW-DF2 3.5% of the bulk crystal's phonon modes are imaginary, down to 125i cm⁻¹, so it may distort, though this slab didn't. By that functional's static energies this ending would take up more N wherever the film is stable, so a lone fragment here binds to a face that would probably be partly covered. Vibrations are taken on a rigid slab, so by the reduced mass the stretch of a bond to one of its N, other than H's, can be a quarter or more too low. The film is taken to be this form of the crystal, though it may grow in another, or be amorphous.", "method": "Plane-wave PAW DFT. rev-vdW-DF2 made the structures and vibrations, from starts that learned potentials proposed, and r²SCAN+rVV10, optB88-vdW and RPBE are single points on those structures. optB88-vdW is close kin to rev-vdW-DF2, so their agreement shows little, and RPBE has no dispersion, so it binds large fragments too weakly. A star marks what is adsorbed. Each fragment is alone in its cell on a clean face, where a film that grows is crowded and rough. Energies are electronic, with no zero-point energy unless they say so. The slab is Mo72N36, with its lowest 72 atoms held, in a cell of 1.08 nm² by 30 Å, with a dipole correction. Its k-mesh is 2×2 shifted for structures and 3×3 shifted for energies, which are extrapolated from a Gaussian smearing of 0.2 eV. Each energy had a search for lower electronic states. rev-vdW-DF2's also tested for a magnet, and the other methods have spin only where it found one. Free molecules and solids were relaxed in rev-vdW-DF2 too, in cells and meshes of their own, and each method has one cutoff for them and the slab. Atoms count as bonded within 1.22 times the sum of their covalent radii plus 0.1 Å, and hollows of different stacking aren't told apart. Wavenumbers are with the slab held still, so by the reduced mass the stretch of a bond to one of its atoms is too low, by up to about half where that atom is much the lighter.", "search": "The learned potential PET-MAD relaxed 112 starts, which were made by docking it at random sites. It then tried 96 changes to the lowest. Another learned potential relaxed 144 more starts. DFT relaxed 5 of the proposed structures.", "known_errors": ["Against 9 binding energies of H, O and small molecules on Ru, Rh and Ir, derived from measurements, the mean absolute error was 0.33 eV (29% of the mean size) in rev-vdW-DF2, 0.49 (43%) in r²SCAN+rVV10, 0.33 (29%) in optB88-vdW and 0.29 (25%) in RPBE. In rev-vdW-DF2, all of them were too strong. RPBE's error is mostly that of NH₃ and two alkanes, which it binds too weakly or not at all. In rev-vdW-DF2, 7 differences between them of over 0.2 eV (0.61 on average) were 25% off, and 100% had the right sign. So rev-vdW-DF2 missed our pass mark (0.2 eV and 25%, with differences under 50% off and 85% right in sign). Trends between faces are barely tested. No measured case had a halogen, a precursor or a large ligand, or was on Mo or a compound.", "In all 26 whole reactions that were checked against tabulated enthalpies (of metal halides, carbonyls and RuO₄), all four methods put the way from the gaseous precursor to the film too far uphill, by a mean 1.6 to 1.9 eV a molecule (47% to 57% of the mean size). Their spread doesn't show this error, and how it's shared among the steps is unknown.", "A random 75 early fragments were searched again, about three times as hard and from another seed. In rev-vdW-DF2 that found a state over 0.1 eV lower (3% of a mean formation energy) in 6 of them, by at most 0.8 eV. The larger ones among them had had about 50 to 65 starts on PET-MAD, where later ones have 112."], "first_starts_that_became_something_else_on_PET-MAD": {"Mo(N(CH3)2)(NH2)* + HN(CH3)2*": 7}, "formation_energy_eV": {"reaction": "Mo(solid) + 4 CH4(g) + 3 NH3(g) → Mo(HN(CH3)2)(N(CH3)2)(NH2)* + 5 H2(g)", "rev-vdW-DF2": 0.94, "r²SCAN+rVV10": 1.13, "optB88-vdW": 0.64, "RPBE": 3.87, "range": "3.23 eV, 196% of their mean size (0.49 eV without RPBE)", "signs": "agree"}, "in_rev-vdW-DF2": {"bonded": "Mo to 4 Mo; N to 1 Mo (×2)", "bonds_to_the_slab_Å": {"Mo1–Mo(s)": [2.27, 2.81, 2.81, 3.11], "N16–Mo(s)": [2.2], "N21–Mo(s)": [2.16]}, "own_bonds_Å": {"Mo1–N6": 2.3, "C2–N6": 1.48, "N6–C8": 1.48, "Mo1–N16": 2.18, "C12–N16": 1.47, "N16–C17": 1.47, "Mo1–N21": 2.12}, "bader_charge_e": -0.24, "bader_charges_e": {"Mo1": 0.79, "C2": 0.31, "N6": -0.98, "C8": 0.29, "C12": 0.3, "N16": -1.09, "C17": 0.29, "N21": -1.18}, "work_function_eV": {"clean": 4.15, "with_it": 2.65}, "d_band_centre_of_the_bonded_atoms_when_clean_eV": -0.3, "largest_move_of_a_slab_atom_Å": 0.34, "wavenumbers_cm-1": "52 68 76 97 113 137 158 169 193 208 216 231 239 248 270 273 303 319 384 410 421 445 501 506 597 681 728 877 903 969 995 1008 1042 1059 1104 1106 1112 1182 1188 1228 1362 1382 1389 1399 1413 1415 1427 1428 1433 1441 1445 1452 1454 1477 2800 2842 2842 2883 2897 2912 2972 2988 2989 3004 3024 3039 3291 3360 3385", "poses_and_their_eV_above_it_on_the_structures_mesh": [["Mo to 4 Mo; N to 1 Mo (×2)", 0.0], ["Mo to 4 Mo; N to 1 Mo (×2)", 0.12], ["Mo to 4 Mo; N to 1 Mo (×2)", 0.25], ["Mo to 3 Mo and 1 N; N to 1 Mo (×2)", 0.39]], "structure_Å": "Mo1 0.00 0.00 1.63; C2 0.45 -0.13 4.77; H3 0.99 -1.08 4.65; H4 -0.63 -0.35 4.76; H5 0.72 0.31 5.74; N6 0.80 0.76 3.65; H7 0.27 1.63 3.76; C8 2.23 1.10 3.66; H9 2.83 0.20 3.46; H10 2.44 1.83 2.86; H11 2.54 1.51 4.64; C12 -2.76 0.58 2.77; H13 -2.84 -0.47 2.45; H14 -2.55 0.62 3.85; H15 -3.75 1.06 2.61; N16 -1.72 1.28 2.01; C17 -1.59 2.63 2.57; H18 -0.74 3.17 2.12; H19 -2.52 3.21 2.41; H20 -1.44 2.59 3.67; N21 1.28 -1.66 1.94; H22 0.88 -2.48 2.42; H23 2.26 -1.56 2.24; Mo(s) 1.09 1.09 -0.04; Mo(s) -1.74 -1.73 -0.27; Mo(s) 1.12 -1.81 -0.21; Mo(s) -1.83 1.14 -0.18"}, "run_times": ["a search for a fragment's poses with the learned potential PET-MAD (131 atoms): 936 s on 16 vCPUs (Intel Xeon).", "relaxations with a learned potential, and not DFT (131 atoms): 42 s on one shared H100.", "rev-vdW-DF2 relaxation of a slab, 6 runs (108 to 131 atoms): 56 to 1,763 s each on 16 vCPUs (AMD EPYC, Intel Xeon).", "rev-vdW-DF2 single point on a slab, with a search for lower electronic states, 3 runs (108 to 131 atoms): 44 to 1,320 s each on 16 vCPUs (AMD EPYC, Intel Xeon).", "r²SCAN+rVV10 single point on a slab, with a search for lower electronic states, 2 runs (108 to 131 atoms): 206 to 388 s each on 16 vCPUs (AMD EPYC, Intel Xeon).", "optB88-vdW single point on a slab, with a search for lower electronic states, 2 runs (108 to 131 atoms): 73 to 107 s each on 16 vCPUs (AMD EPYC, Intel Xeon).", "RPBE single point on a slab, with a search for lower electronic states, 2 runs (108 to 131 atoms): 56 to 61 s each on 16 vCPUs (AMD EPYC).", "rev-vdW-DF2 force constants of an adsorbate by finite differences in the DFT code, 4 runs (131 atoms): 822 to 1,963 s each on 16 vCPUs (AMD EPYC, Intel Xeon)."]}